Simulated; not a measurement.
{"formula": "VCr2Ru5", "space_group": "Fmm2", "property": "Mössbauer parameters", "of": {"nucleus": "99Ru"}, "method": {"name": "r²SCAN", "program": "dft", "known_error": "In our tests its isomer shifts missed 11 measured ones by 0.06 mm/s on average, of a range of 1.9."}, "notes": ["The parameters are for atoms at rest. Velocities are for the γ ray of 89.4 keV. The coupling is eQVzz, for the excited level's tabulated quadrupole moment Q of +231 mb (Stone, IAEA, INDC(NDS)-0833, 2021). A site's number counts its element's sites in the structure's order.", "The hyperfine field rests on the calculated magnetic order, leaves out its orbital and dipolar parts, which can be as large, and isn't given as a value. In our tests on two oxides, with parallel spins, it was 0.9 and 2.9 times the measured one.", "The isomer shift is against Ru metal, from the density at the nucleus by a straight line that is fitted to the measured shifts of 11 sites. Four of those are complex ions, which we calculated in salts of our own choice. We haven't compared this nucleus's calculated couplings with measured ones.", "The gradients are those of the magnetic state, whose order, uneven filling of the orbitals or slight distortion can give a site a gradient or an asymmetry that the structure's symmetry forbids.", "The remaining notes are on the crystal's structure and ground state.", "r²SCAN puts the magnetic metals Cr, Fe and Co too low in energy beside many of their compounds, so one that has been made can seem unstable, most of all where that element is among its competing phases.", "r²SCAN can give a metal moments that are too large, or that the real one lacks, and can choose the wrong order."], "values": {"sites": {"Ru1": {"isomer_shift_mm_per_s": 0.13, "quadrupole_coupling_mm_per_s": -0.11, "Vzz_1e21_V_per_m2": -1.45, "asymmetry": 0.14, "Vzz_axis": "along a (towards a neighbouring V)", "contact_hyperfine_field_T": null}, "Ru2": {"isomer_shift_mm_per_s": 0.08, "quadrupole_coupling_mm_per_s": -0.14, "Vzz_1e21_V_per_m2": -1.83, "asymmetry": 0.64, "Vzz_axis": "towards a neighbouring Ru", "contact_hyperfine_field_T": null}, "Ru3": {"isomer_shift_mm_per_s": 0.08, "quadrupole_coupling_mm_per_s": -0.09, "Vzz_1e21_V_per_m2": -1.13, "asymmetry": 0.71, "Vzz_axis": "at 55° to its shortest bond (to Cr)", "contact_hyperfine_field_T": null}}, "mean_isomer_shift_mm_per_s": 0.09}, "structure": {"cell": {"a": 5.424, "b": 8.557, "c": 9.191}, "sites": [["V", "4a", 0, 0, 0], ["Cr", "8c", 0, 0.2441, 0.32], ["Ru", "4a", 0, 0, 0.4909], ["Ru", "8b", 0.25, 0.25, 0.0688], ["Ru", "8d", 0.2458, 0, 0.749]], "relaxed_in": "r²SCAN", "starting_structure": "a calculated one from the Alexandria database"}, "ground_state": {"method": "r²SCAN", "program": "dft", "energy_above_hull_meV_per_atom": 86, "magnetic_order": "antiferromagnetic"}, "notes_on_the_results": {"notes": ["At Ru1 the calculation gives a contact hyperfine field of zero.", "At Ru2 the calculation gives a contact hyperfine field of zero.", "At Ru3 the calculation gives a contact hyperfine field of zero.", "By Löwdin's projections, Ru1's d orbitals hold 7.26 electrons, and dxy + dx²−y² − (dxz + dyz)/2 − dz² is −0.05, with z along the axis of Vzz; Ru2's d orbitals hold 7.31 electrons, and dxy + dx²−y² − (dxz + dyz)/2 − dz² is +0.03, with z along the axis of Vzz; Ru3's d orbitals hold 7.32 electrons, and dxy + dx²−y² − (dxz + dyz)/2 − dz² is +0.05, with z along the axis of Vzz. These counts move charge from anions to cations, so they compare only between sites with like neighbours, and to about 0.03 electron. A positive imbalance makes Vzz more positive, but uneven p orbitals, which aren't counted, often outweigh it."]}, "run_times": {"this_property": ["r²SCAN single point with electric field gradients, 2 runs (8 atoms, spin-polarised): 2.1 min (2,000 k-points) and 3.4 min (16×16×16 k-mesh) on 16 vCPUs (AMD EPYC).", "r²SCAN single point (8 atoms, 864 k-points, spin-polarised): 54 s on 16 vCPUs (AMD EPYC).", "Together these used 1.7 vCPU-hours."]}}